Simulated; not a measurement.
{"formula": "MgCoCm2O6", "space_group": "P2_1/c", "property": "magnetic ground state among collinear orders", "method": {"name": "r²SCAN+U (U = 2.3 eV on Co)", "program": "dft", "known_error": "On oxides and halides with a U in our tests, it told rightly whether a magnet has a net moment or is an antiferromagnet in 158 of 184, missed measured ordered moments by 0.3 μB on average, and gave an order to 10 of 11 that really have none."}, "notes": ["The moments are spins alone, and a site's is that within a sphere whose radius is about 0.4 of its atom's shortest bond.", "The values with spin–orbit coupling rest on a further run, with no atom moved and the spins started along c. All the others leave it out.", "Nearly all the compounds of Cm from which the hull is built are copies of like elements' compounds, so a missing competing phase is likelier than usual.", "In our tests on oxides, the gap in r²SCAN with a U missed measured ones by 0.5 eV on average, and was about as often too wide as too narrow.", "With spin–orbit coupling a gap in r²SCAN+U is usually too narrow, so it needn't be nearer the real one than the gap without."], "caution": "Some of these results are doubtful; see the notes after them.", "values": {"magnetic_order": "antiferromagnetic", "kind_of_order_is_decided_in_this_method": false, "net_moment_μB_per_formula_unit": 0.0, "site_moments_μB": {"Co": [1.01, -1.01], "Cm": [6.39, -6.39]}, "with_spin_orbit": {"sizes_of_spin_moments_μB": {"Co": 1.01, "Cm": 6.2}}, "without_it_on_the_same_k_points": {"sizes_of_spin_moments_μB": {"Co": 1.01, "Cm": 6.39}}, "list_of_orders": [{"order": "the ground state's order (spins opposed in none of the Cm–Co pairs at 3.12 Å, all at 3.25 Å, all at 3.37 Å, all of the Cm–Cm pairs at 5.16 Å, none of the Co–Co pairs at 5.37 Å and all at 5.42 Å)", "energy_meV_per_magnetic_atom": -7.0}, {"order": "spins opposed in half of the Cm–Co pairs at 3.12 Å, half at 3.25 Å, half at 3.37 Å, none of the Cm–Cm pairs at 5.16 Å, none of the Co–Co pairs at 5.37 Å and none at 5.42 Å", "energy_meV_per_magnetic_atom": -6.7}, {"order": "spins opposed in half of the Cm–Co pairs at 3.12 Å, half at 3.25 Å, half at 3.37 Å, none of the Cm–Cm pairs at 5.16 Å, none of the Co–Co pairs at 5.37 Å and all at 5.42 Å", "energy_meV_per_magnetic_atom": -6.5}, {"order": "parallel spins", "energy_meV_per_magnetic_atom": 0}, {"order": "Cm opposed to Co (spins opposed in all of the Cm–Co pairs at 3.12 Å, all at 3.25 Å, all at 3.37 Å, none of the Cm–Cm pairs at 5.16 Å, none of the Co–Co pairs at 5.37 Å and none at 5.42 Å)", "energy_meV_per_magnetic_atom": 2.1}]}, "structure": {"cell": {"a": 5.371, "b": 5.479, "c": 9.315, "beta": 125.04}, "sites": [["Mg", "2a", 0, 0, 0], ["Co", "2d", 0.5, 0, 0.5], ["Cm", "4e", 0.2622, 0.049, 0.7499], ["O", "4e", 0.1782, 0.0204, 0.2607], ["O", "4e", 0.2644, 0.7008, 0.0429], ["O", "4e", 0.3458, 0.2211, 0.0451]], "relaxed_in": "r²SCAN+U (U = 2.3 eV on Co)", "starting_structure": "a guess, made by putting other elements into another crystal's structure, with its cell estimated from like compounds, by learned potentials and a fit to DFT's volumes"}, "ground_state": {"method": "r²SCAN+U", "program": "dft", "energy_above_hull_meV_per_atom": 34}, "notes_on_the_results": {"notes": ["By their coarse meshes of k-points, the list's energies can be several meV off.", "One compound that might be among its lowest competing phases, Co₃Cm₄O₁₀ (structure by analogy, space group P2_1/c, with 68 atoms in its primitive cell), went uncalculated, so the energy above the hull may be too low.", "The magnetic order is undecided, since the lowest states are too close to rank with confidence. One of them has a net moment of 1.0 μB per formula unit, and the values are for another. Spins are parallel out to 3.12 Å, and opposed in all of the Cm–Co pairs at 3.25 Å and in all at 3.36 Å. The spins form alternating (1 0 −1) layers, 2.7 Å apart. The pairs that O bridges at over 140° are Cm–O–Cm at 5.16 Å (161°), all opposed.", "This is the lowest state found from 23 collinear starts. The list's distances and energies, per Co or Cm atom, are from rougher runs with fewer k-points, on the structure relaxed from parallel spins. With the two compared states relaxed and with the full k-points, this state lies 7.3 meV per Co or Cm atom below parallel spins. The list leaves out further states, from −5.0 up.", "The electrons with a U may settle in several states, and this is the lowest that a search found in this cell."]}}